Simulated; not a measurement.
{"formula": "Ti6GaGe", "space_group": "P-6m2", "property": "plasma frequency and Fermi velocity", "method": {"name": "r²SCAN", "program": "The DFT code and BoltzTraP2 26.3.1", "known_error": "In our tests on 28 metals, its plasma frequencies missed the measured ones by 13% in the median and were mostly too high, most of all in the magnets Fe and FeSn, at 1.7 and 2.6 times the measured."}, "notes": ["BoltzTraP2 interpolated the bands from 330 irreducible k-points. The sums over the Fermi surface are at 300 K, without spin–orbit coupling. The plasma frequency is Drude's, unscreened. All electrons are taken to have one mean free path λ, which isn't calculated. Correlations that make electrons heavier are left out."], "structure": {"cell": {"a": 5.676, "c": 4.597}, "sites": [["Ti", "3j", 0.4957, 0.5043, 0], ["Ti", "3k", 0.8368, 0.1632, 0.5], ["Ga", "1a", 0, 0, 0], ["Ge", "1d", "1/3", "2/3", 0.5]], "relaxed_in": "r²SCAN", "starting_structure": "a calculated one from the Alexandria database"}, "values": {"plasma_frequency_eV": 2.42, "rms_fermi_velocity_1e5_m_per_s": 2.54, "resistivity_times_mean_free_path_1e-16_ohm_m2": 23.3, "lowest_plasma_frequency_eV": 2.17, "highest_plasma_frequency_eV": 2.84, "resistivity_times_mean_free_path_along_best_axis_1e-16_ohm_m2": 16.7, "resistivity_times_mean_free_path_along_worst_axis_1e-16_ohm_m2": 29.1}, "ground_state": {"method": "r²SCAN", "program": "dft", "energy_above_hull_meV_per_atom": 28, "magnetic_order": "none"}, "notes_on_the_results": {"notes": ["The plasma frequency is 2.17 eV in the ab plane and 2.84 along c, with a root mean square of 2.42. On their own k-mesh, these sums have 0.56 states per eV and atom at the Fermi level.", "The resistivity times λ is 29.1 × 10⁻¹⁶ Ω m² in the ab plane and 16.7 along c, with a harmonic mean of 23.3."]}, "run_times": {"this_property": ["r²SCAN single point with band energies, 2 runs (8 atoms, 441 k-points): 18 s (bands at 60 k-points) and 23 s (bands at 152 k-points) on 4 vCPUs (AMD EPYC).", "r²SCAN single point with band energies, 3 runs (8 atoms, 441 k-points): from 11 s (bands at 330 k-points) to 18 s (bands at 320 k-points) on 16 vCPUs (AMD EPYC), summing to 45 s.", "BoltzTraP2, band interpolation and Boltzmann transport, 3 runs (8 atoms, 8 bands): from 4 s (60 irreducible k-points) to 4 s (330 irreducible k-points) on 4 vCPUs (AMD EPYC), summing to 12 s.", "Together these used 16 vCPU-minutes."]}}